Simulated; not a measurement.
{"series": "Loss of Et from ScEtZ2 as a radical, in the gas", "what_changes": "the ligand Z, which stays", "about": "These values are gathered from the members' own records, and the series may have further members that aren't given here. A pair of members is compared in the methods that have both. The methods disagree on it if two put it in opposite orders, each by more than any stated margin, and it's otherwise too close to tell if one is within that margin. Signs are counted likewise. A percentage is null where the mean size is within the margin. Agreement between methods doesn't show that they're right.", "quantities": [{"quantity": "the reaction's enthalpy at 298 K, in kJ/mol", "methods_and_checks": ["Single points, in Gaussian bases, on PBE0-D3(BJ) structures, with shared vibrational and spin–orbit terms. CCSD(T) is in a triple-zeta basis, with MP2's correction to quadruple zeta. A member may never have been made. The check that follows covers only the members that are marked as within it. On 30 measured transition metals' bond enthalpies (nearly all to F, Cl or methyl, and none of them to Zr or Hf), ωB97M-V is off by a mean of 18 kJ/mol (4.8%), and passes the marks that were set beforehand."], "members": [{"member": "ScCp2Et (Z = Cp)", "ωB97M-V": 244.6, "PBE0-D3(BJ)": 234.4, "r²SCAN-D4": 233.4, "ωB97M(2)": 258.8, "CCSD(T)": 261.0}, {"member": "ScEt3 (Z = Et)", "ωB97M-V": 286.5, "PBE0-D3(BJ)": 271.1, "r²SCAN-D4": 267.4, "ωB97M(2)": 284.6, "CCSD(T)": 299.5}, {"member": "ScEtCl2 (Z = Cl)", "ωB97M-V": 273.8, "PBE0-D3(BJ)": 269.9, "r²SCAN-D4": 264.9, "ωB97M(2)": 279.1, "CCSD(T)": 289.4}], "agreement": {"margin": 4.0, "all methods": {"on_each_member's_sign": {"agree": 3, "disagree": 0}, "on_each_pair's_order": {"agree": 2, "disagree": 0, "too_close_to_tell": 1}}, "PBE0-D3(BJ) against ωB97M-V": {"on_each_member's_sign": {"agree": 3, "disagree": 0}, "on_each_pair's_order": {"agree": 2, "disagree": 0, "too_close_to_tell": 1}, "mean_difference": -9.83, "mean_absolute_difference_as_percent_of_the_mean_size": 3.7, "mean_absolute_difference_in_changes_between_members_as_percent_of_their_mean_size": 27.4}, "r²SCAN-D4 against ωB97M-V": {"on_each_member's_sign": {"agree": 3, "disagree": 0}, "on_each_pair's_order": {"agree": 2, "disagree": 0, "too_close_to_tell": 1}, "mean_difference": -13.1, "mean_absolute_difference_as_percent_of_the_mean_size": 4.9, "mean_absolute_difference_in_changes_between_members_as_percent_of_their_mean_size": 24.3}, "ωB97M(2) against ωB97M-V": {"on_each_member's_sign": {"agree": 3, "disagree": 0}, "on_each_pair's_order": {"agree": 3, "disagree": 0}, "mean_difference": 5.87, "mean_absolute_difference_as_percent_of_the_mean_size": 2.7, "mean_absolute_difference_in_changes_between_members_as_percent_of_their_mean_size": 38.4}, "CCSD(T) against ωB97M-V": {"on_each_member's_sign": {"agree": 3, "disagree": 0}, "on_each_pair's_order": {"agree": 3, "disagree": 0}, "mean_difference": 15.0, "mean_absolute_difference_as_percent_of_the_mean_size": 5.6, "mean_absolute_difference_in_changes_between_members_as_percent_of_their_mean_size": 8.1}}}, {"quantity": "the length of the bond that breaks, in Å", "methods_and_checks": ["Relaxed in PBE0-D3(BJ), in the DFT code. On 33 measured gas-phase bond lengths, PBE0-D3(BJ) is off by a mean of 0.009 Å (0.5%), and passes the marks that were set beforehand."], "members": [{"member": "ScCp2Et (Z = Cp)", "PBE0-D3(BJ)": 2.206}, {"member": "ScEt3 (Z = Et)", "PBE0-D3(BJ)": 2.176}, {"member": "ScEtCl2 (Z = Cl)", "PBE0-D3(BJ)": 2.119}]}]}